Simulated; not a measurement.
{"material": "amorphous Si₃N₄", "defect": "Se in place of N", "method": "These results are calculated by density functional theory, in the hybrid HSE06 unless a key names another functional. The film is modelled by 6 periodic cells, with no surface, which were chosen from 32 for a low energy, a wide gap and few dangling bonds. First learned NEP potentials quenched them from the melt at about 20 K/ps and a chosen density, with springs against gas molecules, and the learned PET-MAD-S 1.6 annealed those. r²SCAN then aged each by keeping whichever of over 100 local disturbances lowered it, and r²SCAN+rVV10 relaxed it to zero stress. Plain r²SCAN then relaxed its atoms once more. Each site is a random N atom of a cell. The film only relaxes about the defect, and isn't melted or annealed with it, so an impurity that was there during growth may be bonded otherwise. Our plane-wave PAW DFT code relaxed each charge at fixed volume and spin, first in r²SCAN (500 eV) from distorted starts and from the neighbouring charges' structures, and then in HSE06 (450 eV) from the best of those, at Γ. Spin–orbit coupling and zero-point motion are left out. Charged cells have Kumagai and Oba's correction, and vertical levels that of Gake et al., both in our own code, with the film's dielectric constants from perturbation theory in r²SCAN, at Γ in one to three of its cells.", "known_error": "In our tests, mostly on vacancies, H and main-group guests in oxides and nitrides, a site's thermodynamic level in HSE06 moved by 0.05 eV in VASP at the same structures (root mean square), by 0.2 in a cell four times as large, and by 0.2 with 60% more starts, which moved a mean of six sites by 0.1. Most hardly moved, and a few by 1 eV or more. Those starts moved HSE06's vertical levels by 0.4 eV, and formation energies in both HSE06 and r²SCAN by 0.2, apart from two sites in Si₃N₄. Where we compared them, HSE06's gaps of such cells lay from about 1.5 eV under measured ones (SiO₂ and AlN) to about 1 over (Nb₂O₅), so whether a level near an edge is in a real film's gap isn't settled.", "check_against_measurements": "We found no measured level of an identified defect in an amorphous nitride. In HSE06, eleven vertical levels in amorphous oxides were 0.9 eV from measured absorption, photoemission and detrapping energies (root mean square), which misses our bar of 0.6, though an absorption also has the attraction that these leave out. The error in a change was 1.2 eV, against 2.1 for predicting none. HSE06's thermodynamic levels in two silicate glasses failed against redox potentials in melts: under 80% of pairs were in order, and changes were worse than predicting none. A melt compensates each charge and these cells don't, and the errors follow the defect's charge, by about 1 eV for each unit.", "warnings": ["Some of these results are doubtful; see the notes after them."], "definitions": "A level is the Fermi level at which two relaxed charges are equal in energy, whatever barrier lies between them. A vertical level keeps the atoms of its first charge, and has no attraction between electron and hole. Each method's edges are its own highest filled and lowest empty levels of the same cell with nothing added. They can be tail states, and they and the film's own traps can lie on the miscoordinated atoms that a fast quench leaves. U is the level at which a charge gains an electron less that at which it loses one. It is given only at sites where every carrier is on or beside the defect, so its mean needn't be the difference of the mean levels. A carrier counts as spread if under about half of it lies in a sphere of 15 atoms' volume. So small a cell can't hold a shallow, hydrogen-like state. A state with no unpaired electron is spin-restricted. Each method has its own state of each charge, which is the lowest that it found, except that one with a spread carrier has to be 0.7 eV lower to count, and one with a carrier trapped elsewhere 0.5 eV. Charges that weren't tried can be lower, as the film itself can trap further carriers. A bond is any contact within 0.45 Å of the covalent radii's sum that no third atom bridges at over 80°. Formation energies have the Fermi level at the method's own valence edge, and exchange atoms with trigonal Se and N₂ molecules. They leave out what the glass itself gained, where undoing the defect shows a gain.", "charges_tried": ["+2", "+1", "0", "−1"], "sites": 6, "levels": [{"charges": "+2/+1", "above_valence_edge_in_hse06_ev": {"mean": 0.15, "standard_deviation": 0.26, "sites": 6}, "below_conduction_edge_in_hse06_ev": {"mean": 4.06, "standard_deviation": 0.18, "sites": 6}, "above_valence_edge_by_site_in_hse06_ev": [0.12, 0.43, 0.42, 0.11, 0.11, -0.27], "above_valence_edge_where_all_carriers_are_on_or_beside_the_defect_in_hse06_ev": {"mean": 0.17, "standard_deviation": 0.33, "sites": 4}, "above_valence_edge_in_r2scan_ev": {"mean": -0.31, "standard_deviation": 0.16, "sites": 6}, "notes_on_hse06": ["At 2 of the 6 sites a carrier lies mainly on the film's atoms beyond the defect's first neighbours at charge +2, in a trap that the film has anyway or that the defect made.", "At 1 of the 6 sites it lies below the valence edge, so charge +2 is at best metastable."]}, {"charges": "+1/0", "above_valence_edge_in_hse06_ev": {"mean": 2.47, "standard_deviation": 0.75, "sites": 6}, "below_conduction_edge_in_hse06_ev": {"mean": 1.74, "standard_deviation": 0.61, "sites": 6}, "above_valence_edge_by_site_in_hse06_ev": [2.9, 3.0, 3.16, 1.78, 2.66, 1.3], "above_valence_edge_where_all_carriers_are_on_or_beside_the_defect_in_hse06_ev": {"mean": 2.28, "standard_deviation": 0.89, "sites": 4}, "above_valence_edge_in_r2scan_ev": {"mean": 1.68, "standard_deviation": 0.68, "sites": 6}, "notes_on_hse06": ["At 2 of the 6 sites the spin changes on the atoms beside the Se, and hardly on the Se itself.", "At 2 of the 6 sites a carrier lies mainly on the film's atoms beyond the defect's first neighbours at charge 0, in a trap that the film has anyway or that the defect made."]}, {"charges": "0/−1", "above_valence_edge_in_hse06_ev": {"mean": 2.33, "standard_deviation": 0.9, "sites": 6}, "below_conduction_edge_in_hse06_ev": {"mean": 1.88, "standard_deviation": 0.82, "sites": 6}, "above_valence_edge_by_site_in_hse06_ev": [2.24, 3.36, 1.39, 2.41, 3.31, 1.26], "above_valence_edge_where_all_carriers_are_on_or_beside_the_defect_in_hse06_ev": {"mean": 1.69, "standard_deviation": 0.63, "sites": 3}, "above_valence_edge_in_r2scan_ev": {"mean": 1.85, "standard_deviation": 0.85, "sites": 6}, "notes_on_hse06": ["At 1 of the 6 sites a carrier lies mainly on the film's atoms beyond the defect's first neighbours at charge −1, in a trap that the film has anyway or that the defect made.", "At 1 of the 6 sites a carrier lies mainly on the film's atoms beyond the defect's first neighbours at charge 0 and −1, in a trap that the film has anyway or that the defect made.", "At 1 of the 6 sites the spin changes on the atoms beside the Se, and hardly on the Se itself.", "At 1 of the 6 sites a carrier lies mainly on the film's atoms beyond the defect's first neighbours at charge 0, in a trap that the film has anyway or that the defect made."]}, {"charges": "+1/−1", "above_valence_edge_in_hse06_ev": {"mean": 2.4, "standard_deviation": 0.68, "sites": 6}, "below_conduction_edge_in_hse06_ev": {"mean": 1.81, "standard_deviation": 0.54, "sites": 6}, "above_valence_edge_by_site_in_hse06_ev": [2.57, 3.18, 2.27, 2.1, 2.99, 1.28], "above_valence_edge_where_all_carriers_are_on_or_beside_the_defect_in_hse06_ev": {"mean": 2.16, "standard_deviation": 0.7, "sites": 4}, "above_valence_edge_in_r2scan_ev": {"mean": 1.76, "standard_deviation": 0.66, "sites": 6}, "notes_on_hse06": ["At 2 of the 6 sites a carrier lies mainly on the film's atoms beyond the defect's first neighbours at charge −1, in a trap that the film has anyway or that the defect made."]}], "vertical_levels": [{"from_charge": "+2", "to_charge": "+1", "above_valence_edge_in_hse06_ev": {"mean": 1.07, "standard_deviation": 0.44, "sites": 4}, "below_conduction_edge_in_hse06_ev": {"mean": 3.1, "standard_deviation": 0.32, "sites": 4}, "above_valence_edge_by_site_in_hse06_ev": [null, 1.25, 1.5, null, 1.06, 0.48], "notes_on_hse06": ["At 2 of the 6 sites there is no value, as a carrier lay away from the defect, the orbital nearest the gap wasn't the defect's, the changed state wasn't found on it, or a calculation failed. The mean leaves such sites out."]}, {"from_charge": "+1", "to_charge": "+2", "above_valence_edge_in_hse06_ev": {"mean": -0.33, "sites": 1}, "below_conduction_edge_in_hse06_ev": {"mean": 4.8, "sites": 1}, "above_valence_edge_by_site_in_hse06_ev": [null, -0.33, null, null, null, null], "notes_on_hse06": ["At 5 of the 6 sites there is no value, as a carrier lay away from the defect, the orbital nearest the gap wasn't the defect's, the changed state wasn't found on it, or a calculation failed. The mean leaves such sites out.", "At 1 of the 6 sites it lies within the valence band."]}, {"from_charge": "+1", "to_charge": "0", "above_valence_edge_in_hse06_ev": {"mean": 3.47, "standard_deviation": 0.45, "sites": 3}, "below_conduction_edge_in_hse06_ev": {"mean": 0.7, "standard_deviation": 0.24, "sites": 3}, "above_valence_edge_by_site_in_hse06_ev": [3.99, null, null, 3.2, null, 3.21], "notes_on_hse06": ["At 3 of the 6 sites there is no value, as a carrier lay away from the defect, the orbital nearest the gap wasn't the defect's, the changed state wasn't found on it, or a calculation failed. The mean leaves such sites out."]}, {"from_charge": "0", "to_charge": "+1", "above_valence_edge_in_hse06_ev": {"mean": 0.72, "standard_deviation": 0.79, "sites": 4}, "below_conduction_edge_in_hse06_ev": {"mean": 3.45, "standard_deviation": 0.58, "sites": 4}, "above_valence_edge_by_site_in_hse06_ev": [1.65, null, 0.59, 0.89, null, -0.26], "notes_on_hse06": ["At 2 of the 6 sites there is no value, as a carrier lay away from the defect, the orbital nearest the gap wasn't the defect's, the changed state wasn't found on it, or a calculation failed. The mean leaves such sites out.", "At 1 of the 6 sites it lies within the valence band."]}, {"from_charge": "0", "to_charge": "−1", "above_valence_edge_in_hse06_ev": {"mean": 3.34, "standard_deviation": 0.82, "sites": 4}, "below_conduction_edge_in_hse06_ev": {"mean": 0.83, "standard_deviation": 0.61, "sites": 4}, "above_valence_edge_by_site_in_hse06_ev": [4.29, null, 3.36, 3.42, null, 2.29], "notes_on_hse06": ["At 2 of the 6 sites there is no value, as a carrier lay away from the defect, the orbital nearest the gap wasn't the defect's, the changed state wasn't found on it, or a calculation failed. The mean leaves such sites out."]}, {"from_charge": "−1", "to_charge": "0", "above_valence_edge_in_hse06_ev": {"mean": 0.93, "standard_deviation": 0.57, "sites": 2}, "below_conduction_edge_in_hse06_ev": {"mean": 3.1, "standard_deviation": 0.41, "sites": 2}, "above_valence_edge_by_site_in_hse06_ev": [null, null, null, 1.33, null, 0.52], "notes_on_hse06": ["At 4 of the 6 sites there is no value, as a carrier lay away from the defect, the orbital nearest the gap wasn't the defect's, the changed state wasn't found on it, or a calculation failed. The mean leaves such sites out."]}], "u_by_charge_in_hse06_ev": {"+1": {"mean": 2.16, "standard_deviation": 0.82, "sites": 2}, "0": {"mean": -0.39, "standard_deviation": 1.23, "sites": 3}}, "states_in_hse06": [{"charge": "+2", "sites_by_where_its_carriers_lie": {"on or beside the defect": 4, "some trapped elsewhere in the film": 2}, "sites_where_it_is_the_lowest_of_the_charges_tried_somewhere_in_the_gap": 5, "sites_by_unpaired_electrons": {"1": 6}, "sites_by_element_with_most_spin": {"N": 3, "Se": 3}, "sites_with_a_new_bond_between_anions": {"N–Se": 1}, "the_guests_spin_and_bonds_are_of": "the 4 of these sites with no carrier elsewhere", "spin_on_the_added_Se_where_the_state_has_unpaired_electrons": {"mean": 0.45, "standard_deviation": 0.15, "sites": 4}, "bonds_of_the_added_Se": {"Si": {"mean_number": 2.0, "mean_length_angstrom": 2.27}, "N": {"mean_number": 0.2, "mean_length_angstrom": 1.95}}, "formation_energy_in_r2scan_ev": {"mean": 3.19, "standard_deviation": 1.0, "sites": 6}}, {"charge": "+1", "sites_where_it_is_the_lowest_of_the_charges_tried_somewhere_in_the_gap": 6, "sites_by_unpaired_electrons": {"0": 6}, "sites_with_a_new_bond_between_anions": {"N–Se": 1}, "bonds_of_the_added_Se": {"Si": {"mean_number": 2.8, "mean_length_angstrom": 2.32}, "N": {"mean_number": 0.2, "mean_length_angstrom": 1.98}}, "formation_energy_in_r2scan_ev": {"mean": 2.88, "standard_deviation": 0.96, "sites": 6}}, {"charge": "0", "sites_by_where_its_carriers_lie": {"on or beside the defect": 4, "some trapped elsewhere in the film": 2}, "sites_where_it_is_the_lowest_of_the_charges_tried_somewhere_in_the_gap": 3, "sites_by_unpaired_electrons": {"1": 6}, "sites_by_element_with_most_spin": {"Si": 4, "Se": 2}, "the_guests_spin_and_bonds_are_of": "the 4 of these sites with no carrier elsewhere", "spin_on_the_added_Se_where_the_state_has_unpaired_electrons": {"mean": 0.34, "standard_deviation": 0.28, "sites": 4}, "bonds_of_the_added_Se": {"Si": {"mean_number": 2.8, "mean_length_angstrom": 2.34}}, "formation_energy_in_r2scan_ev": {"mean": 4.56, "standard_deviation": 1.02, "sites": 6}}, {"charge": "−1", "sites_by_where_its_carriers_lie": {"on or beside the defect": 4, "some trapped elsewhere in the film": 2}, "sites_where_it_is_the_lowest_of_the_charges_tried_somewhere_in_the_gap": 6, "sites_by_unpaired_electrons": {"0": 6}, "the_guests_spin_and_bonds_are_of": "the 4 of these sites with no carrier elsewhere", "bonds_of_the_added_Se": {"Si": {"mean_number": 3.0, "mean_length_angstrom": 2.29}}, "formation_energy_in_r2scan_ev": {"mean": 6.41, "standard_deviation": 1.25, "sites": 6}}], "film": {"cells": 6, "atoms_in_a_cell": {"N": 64, "Si": 48}, "atoms_of_all_its_cells_by_number_of_bonds_in_r2scan": {"N": {"2": 9, "3": 355, "4": 20}, "Si": {"4": 277, "5": 11}}, "density_in_r2scan_rvv10_g_per_cm3": 3.07, "static_dielectric_constant_in_r2scan": 8.51, "electronic_dielectric_constant_in_r2scan": 4.21, "gap_in_hse06_ev": 4.21, "gap_in_r2scan_ev": 3.29, "cells_found_to_trap_one_hole_stably_with_nothing_added_in_hse06": "6 of 6", "level_of_that_hole_above_valence_edge_in_hse06_ev": {"mean": 0.37, "standard_deviation": 0.08, "sites": 6}, "cells_found_to_trap_one_electron_stably_with_nothing_added_in_hse06": "6 of 6", "level_of_that_electron_above_valence_edge_in_hse06_ev": {"mean": 3.05, "standard_deviation": 0.23, "sites": 6}}, "notes_on_the_results": {"warnings": ["In Si₃N₄, in both HSE06 and r²SCAN, a longer search lowered a few sites of defects in place of N by 2 eV or more, as the network rebonded about them, so these formation energies are the least settled."]}, "run_times": ["a batch of r²SCAN relaxations in our DFT code, 111 runs (112 atoms): 10 to 757 s each on 16 vCPUs (AMD EPYC, Intel Xeon).", "a batch of HSE06 relaxations in our DFT code, 39 runs (2 to 112 atoms): 13 to 542 s each on 16 vCPUs (AMD EPYC).", "a batch of HSE06 single points in our DFT code, 6 runs (112 atoms): 24 to 479 s each on 16 vCPUs (AMD EPYC, Intel Xeon)."]}